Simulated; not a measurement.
{"formula": "Sr2Pt4Ga3Al", "space_group": "P-4m2", "property": "surface energy and work function", "of": {"face": "(1 0 1)", "terminations": ["2 Sr, with PtAl at 0.99 Å beneath it as cut", "PtGa, with PtGa at 0.52 Å and PtGa at 1.47 Å beneath it as cut"]}, "method": {"name": "r²SCAN on a slab", "program": "dft", "known_error": "In our r²SCAN tests, work functions were 0.2 eV too low on average and up to 0.7 (37 faces of 16 crystals), and five elements' mean surface energies within 21% of measurement; compounds' are untested."}, "notes": ["The surface stress is rough: in our test on one face of a metal, it went from 0.8 to 1.9 N/m with the mesh and the thickness.", "The cut breaks 16.2 Sr–Pt (3.29 to 3.41 Å), 14.2 Sr–Ga (3.27 to 3.45 Å), 6.1 Pt–Ga (2.55 Å), 4.1 Ga–Al (3.02 Å), 4.1 Pt–Pt (3.02 Å), 2.0 Pt–Al (2.55 Å) and 2.0 Sr–Al (3.45 Å) bonds per nm², for the two new faces together.", "The slab's two sides differ, so its energy and stress are their means, and any pair of numbers is in the order of the terminations.", "The slab is bare and stoichiometric. A learned potential (PET-OMat) chose its cut and starting positions, from which r²SCAN relaxed it, with its middle held. A reconstruction may have been missed, and no other thickness was tried.", "The values leave out spin–orbit coupling."], "structure": {"cell": {"a": 4.266, "c": 10.749}, "sites": [["Sr", "2g", 0, 0.5, 0.2477], ["Pt", "1a", 0, 0, 0], ["Pt", "1b", 0.5, 0.5, 0], ["Pt", "2g", 0, 0.5, 0.6303], ["Ga", "1c", 0.5, 0.5, 0.5], ["Ga", "2g", 0, 0.5, 0.8707], ["Al", "1d", 0, 0, 0.5]], "relaxed_in": "r²SCAN", "starting_structure": "a calculated one from the Alexandria database", "slab": {"atoms": 30, "thickness_A": 11.9, "surface_cell": {"a": 4.27, "b": 11.56, "gamma": 90.0}}}, "values": {"mean_surface_energy_J_per_m2": 1.1, "work_function_eV": [2.16, 4.62], "mean_tensile_surface_stress_averaged_over_directions_N_per_m": 0.8, "outer_atoms_move_out_from_slab_middle_A": [{"Sr": -0.12}, {"Ga": -0.12, "Pt": -0.51}]}, "ground_state": {"method": "r²SCAN", "program": "dft", "energy_above_hull_meV_per_atom": 4, "magnetic_order": "none"}, "notes_on_the_results": {"notes": ["Another cut of this face gives 1.09 J/m², as the mean of its two sides."]}, "run_times": {"this_property": ["The learned potential PET-OMat, first guess at the structure, which DFT may not use (10 atoms): 13 s on 4 vCPUs (AMD EPYC).", "The learned potential PET-OMat, screening and relaxations of candidate slabs, 4 runs (at most 112 atoms): from 29 s (1 face) to 4.6 min (13 faces) on 16 vCPUs, summing to 6.5 min.", "r²SCAN relaxation in a fixed cell, 5 runs (cell with vacuum): from 38 s (20 atoms, 81 k-points, 4 steps) to 3.0 min (30 atoms, 36 k-points, 5 steps) on 16 vCPUs, summing to 8.0 min.", "r²SCAN single point, 9 runs: from 18 s (10 atoms, 1,183 k-points) to 2.7 min (30 atoms, 78 k-points, cell with vacuum) on 16 vCPUs, summing to 9.9 min.", "Together these used 6.5 vCPU-hours.", "These runs were for 5 cuts of its faces together."]}}